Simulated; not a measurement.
{"defect": "a vacancy of O", "place": "3.1 Å into the amorphous SiO₂ from interface 1, relaxed Si₀.₅Ge₀.₅(001) under SiO₂", "stack": "SiO₂ on relaxed Si₀.₅Ge₀.₅(001)", "series": ["the vacancy at site 190 in a stack of SiO₂ on relaxed Si₀.₅Ge₀.₅(001), and in stacks of the same bonding, by the channel's share of Ge", "the O vacancy in a stack of SiO₂ on relaxed Si₀.₅Ge₀.₅(001), by its depth at interface 1, relaxed Si₀.₅Ge₀.₅(001) under SiO₂"], "model": "The clean cell has 212 atoms and is 11.1 × 11.1 Å in the plane. It repeats 18 Å of Si₀.₅Ge₀.₅ and 12 Å of amorphous SiO₂, with no vacuum. In the plane the Si₀.₅Ge₀.₅ has r²SCAN's lattice constant (a = 5.550 Å). The alloy is ordered, but its atoms that bond to the film's anions are all Si, and those that bear H are Ge. Its band edges are those of a 16-atom cell, which in r²SCAN lay within 0.06 eV (about 10% of the gap) of the mean of six random 64-atom ones. The film is one small, fully bonded network of about 2.2 g/cm³, which stands in for the glass. The channel's atoms with one, two and three bonds to O number 5, 2 and 1 at interface 1, and 4, 3 and 2 at interface 2. The cell is one of 48 networks that were annealed by switching bonds under a model of springs, with four H atoms on chosen sorts of site. The learned potential PET-MAD relaxed the lowest, and r²SCAN chose among eight for a low energy, a clean gap, a small field in the channel and a usual density. The cell was aged until 47 anneals and pushes with PET-MAD proposed nothing that r²SCAN put 0.01 eV lower. r²SCAN then relaxed its atoms and its period. A real interface has many local structures, and this is only one.", "method": "Plane-wave PAW DFT in our DFT code, with waves that fade out about a cutoff of 510 eV and end at 561, the one k-point (¼, ¼, ¼) and 0.01 eV of Gaussian smearing. The meta-GGA r²SCAN and the screened hybrid HSE06 each relaxed all the atoms, at a fixed lattice. The learned potential PET-MAD, which knows no charge, relaxed 48 starts near this site and proposed 12 forms. Rough neutral single points, and then the relaxed states' orbitals, suggested which charges could be stable with the Fermi level between about -1.6 and 2.5 eV on HSE06's scale below. No charge past ±4 was tried, nor past ±2 in a cell that differs from the clean one only by an O atom or an added H. r²SCAN relaxed the likeliest forms, and some that were built by rule, with the charge +2, +1 or 0. In each charge that it held, it also relaxed any new form among the lowest two that another learned potential found from those forms and 32 or more distortions. That search had two rounds, whose starts and forms are counted together, repeats included. The second had more and other distortions, and handed up to twice as many forms to r²SCAN. In the end, in the model of the images, one Gaussian and its dipole were replaced, unless that gave a lower energy, by three Gaussian charges of either sign, at the defect's centre and 4 Å above and below it, which add up to its own and are fitted to the far atoms' potential. The forms were then ranked again. HSE06 relaxed the lowest of them and further starts, with the charge +2, +1 or 0. Each charge's lowest state was then solved again, in every functional, with a free spin and a search for lower electronic states. A charge counts only if it stays at the defect. Its periodic images are removed by this study's own solution of Komsa and Pasquarello's model, with a Gaussian charge and a fitted dipole between layers of calculated permittivity, lined up at the far atoms. As a check, HSE06 relaxed each state again in a cell of twice the area, without that search. A layer's band edges are calculated apart, in the same functional on a k-mesh, and lined up by the potential at its inner atoms. They are the bulk material's, and lack a thin layer's confinement, though a monolayer's are those of the lone sheet. A crystal's have r²SCAN's shift from spin–orbit coupling, which nothing else has, and a glass's lie in the tails of its bands. No energy has vibrations or temperature.", "known_errors": "Against 10 measured levels of dangling bonds at Si and SiC under SiO₂, HSE06 was 0.58 eV off on average (28% of the gap). That failed our check, as it did no better between like cases than predicting no change. On Si its +1/0 levels were on average 0.31 eV too low (28%), and its 0/−1 levels 0.13 eV too high (12%). On SiC those of a C adatom over a second-layer C, which may not be the measured centre, were 2.01 eV too high (62%). Against 46 measured levels of main-group defects in bulk crystals, placed in the middle of such stacks' channels, HSE06 gave a value for 43, and was 0.13 eV off on average (7% of the gap). That missed our marks, but beat predicting no change between like cases. Against 24 measured levels of transition metals placed likewise, HSE06 was 0.18 eV off on average (13% of the gap). That passed our check. Against 9 measured levels in insulators, which are less surely assigned, HSE06 gave a value for 7, and was 0.54 eV off on average (8% of the insulator's calculated gap), mostly too low. That missed our marks, but beat predicting no change between like cases. Against 36 measured valence offsets at insulators, HSE06 was 0.73 eV off on average (36% of their size), mostly too low. That missed our marks, but beat predicting no change between like cases. HSE06's isotropic hyperfine couplings were a median of 22% from 9 measured ones. That missed our marks, but beat predicting no change between like cases. This stack's HSE06 barrier for electrons from Si₀.₅Ge₀.₅ into amorphous SiO₂, as a mean over its interfaces, is 0.82 eV (27%) under one laboratory's measurement. A 4×4 k-mesh moved r²SCAN's formation energies of seven defects by up to 0.03 eV (about 1%) in a stack on Si that is 12 Å wide, and a Si vacancy's by 0.18 eV (about 5%) in one of 11 Å. The search for forms had one round unless the method says two, and it can miss a lower one, above all in a glass. After one round, a harder search put some charge over 0.1 eV lower in r²SCAN in 18 of 70 random defects, by 0.55 eV on average (19% of those formation energies) and up to 1.3. After two, a third round did so in 8 of 50 others, by 0.47 eV on average (23% of those formation energies) and up to 1.0. A state with fewer than two unpaired electrons had our DFT code's light search for lower electronic states, and its standard one lowered none of 180 such states. In 139 defects, VASP's r²SCAN levels on the same structures differed by 0.02 eV on average (0.8% of the first layer's HSE06 gap).", "notes": ["The defect may have further levels in its own layer's wider gap, since a charge whose orbital lies in the bands of Si₀.₅Ge₀.₅ can't be kept on it here.", "At a level outside the gap of Si₀.₅Ge₀.₅, one of the two charges would in time give its carrier to those bands. It stays at the defect here, since this thin cell's gap is wider or its own atoms hold it."], "conventions": "Edges, levels and orbitals count from each functional's own valence edge of Si₀.₅Ge₀.₅, where that layer comes nearest to the defect. A formation energy has the Fermi level there, and exchanges atoms with O₂ molecules. Atoms keep their numbers in the clean stack. The near atoms' places count from the defect's centre, with z across the layers. Each is at its periodic image nearest that, so a bond may cross the cell's edge. An IAO charge is an atom's charge in our DFT code's intrinsic atomic orbitals. A distortion includes any shift of whole layers against each other, which so small a cell can exaggerate.", "the_site_in_the_clean_stack_in_HSE06": {"atoms": [{"atom": "O190", "bonds_angstrom": ["Si 1.610", "Si 1.611"], "bond_angles_degrees": [149.9], "iao_charge": -0.91}], "distances_between_its_neighbours_angstrom": [3.11]}, "band_edges_eV": {"HSE06": {"Si₀.₅Ge₀.₅": {"valence": 0.0, "conduction": 0.93}, "amorphous SiO₂": {"valence": -4.27, "conduction": 3.21}}, "HISS": {"Si₀.₅Ge₀.₅": {"valence": 0.0, "conduction": 1.18}, "amorphous SiO₂": {"valence": -4.81, "conduction": 3.73}}, "TASK": {"Si₀.₅Ge₀.₅": {"valence": 0.0, "conduction": 0.9}, "amorphous SiO₂": {"valence": -4.02, "conduction": 4.48}}, "r²SCAN": {"Si₀.₅Ge₀.₅": {"valence": 0.0, "conduction": 0.6}, "amorphous SiO₂": {"valence": -3.64, "conduction": 2.72}}, "G₀W₀ from HSE06, in the bulk crystal, on HSE06's scale, with no like correction to the defect's levels": {"known_error": "G₀W₀'s edges aren't shown to be better than the hybrids'. It has no vertex terms or vibrations, its gap of Si is 1.41 eV, or 26% over the 1.12 measured at room temperature, and a start from r²SCAN made seven crystals' gaps 6 to 15% narrower.", "Si₀.₅Ge₀.₅": {"valence": -0.55, "conduction": 0.62}}}, "lowest held charges as the Fermi level rises through the gap of Si₀.₅Ge₀.₅": {"HSE06": ["0"], "HISS": ["0"], "TASK": ["0"], "r²SCAN": ["0"]}, "charge_transition_levels": [{"charges": "+2/+1", "eV": {"HSE06": -0.76, "HISS": -0.63, "TASK": -1.09, "r²SCAN": -1.08}, "against Si₀.₅Ge₀.₅": {"under the valence edge": ["HSE06", "HISS", "TASK", "r²SCAN"]}, "in_HSE06": {"both_charges_can_be_the_lowest": false, "from the edges of Si₀.₅Ge₀.₅, eV": {"over_valence": -0.76, "under_conduction": 1.69}, "from the edges of amorphous SiO₂, eV": {"over_valence": 3.51, "under_conduction": 3.96}, "eV in a cell of twice the area": -0.76}}, {"charges": "+2/0", "eV": {"HSE06": -1.72, "HISS": -1.61, "TASK": -2.0, "r²SCAN": -1.97}, "against Si₀.₅Ge₀.₅": {"under the valence edge": ["HSE06", "HISS", "TASK", "r²SCAN"]}, "in_HSE06": {"both_charges_can_be_the_lowest": true, "mass_weighted_distortion_angstrom_root_u": 14.2, "note": "The two charges differ in their bonds, so the distortion and any relaxation energy include that rebonding, which may have a barrier.", "from the edges of Si₀.₅Ge₀.₅, eV": {"over_valence": -1.72, "under_conduction": 2.65}, "from the edges of amorphous SiO₂, eV": {"over_valence": 2.54, "under_conduction": 4.93}, "eV in a cell of twice the area": -1.79}}, {"charges": "+1/0", "eV": {"HSE06": -2.68, "HISS": -2.59, "TASK": -2.91, "r²SCAN": -2.85}, "against Si₀.₅Ge₀.₅": {"under the valence edge": ["HSE06", "HISS", "TASK", "r²SCAN"]}, "in_HSE06": {"both_charges_can_be_the_lowest": false, "mass_weighted_distortion_angstrom_root_u": 12.3, "note": "The two charges differ in their bonds, so the distortion and any relaxation energy include that rebonding, which may have a barrier.", "from the edges of Si₀.₅Ge₀.₅, eV": {"over_valence": -2.68, "under_conduction": 3.61}, "from the edges of amorphous SiO₂, eV": {"over_valence": 1.58, "under_conduction": 5.89}, "eV in a cell of twice the area": -2.83}}], "U = E(q+1) + E(q−1) − 2E(q), in eV, by q": {"+1": {"HSE06": -1.93, "HISS": -1.96, "TASK": -1.82, "r²SCAN": -1.78}}, "charge_states": [{"charge": "+2", "formation_energy_eV": {"HSE06": 9.02, "HISS": 9.25, "r²SCAN": 9.67}, "in_HSE06": {"net_spin_moment_mu_B": 0, "atoms": [{"atom": "Si113", "bonds_angstrom": {"O158": 1.599, "O209": 1.615, "O182": 1.618, "Ge91": 2.575}, "bond_angles_degrees": [101.9, 106.0, 107.8, 112.2, 113.5, 115.4], "iao_charge": 1.57, "iao_charge_in_the_clean_stack": 1.83}, {"atom": "Si134", "bonds_angstrom": {"O153": 1.552, "O184": 1.555, "O174": 1.561}, "bond_angles_degrees": [116.2, 121.6, 122.2], "iao_charge": 1.93, "iao_charge_in_the_clean_stack": 1.85}], "distances_across_the_defect_angstrom": {"Si113–Si134": 4.82}, "new_bonds_angstrom": {"Ge91–Si113": 2.58}, "largest_move_of_a_host_atom_angstrom": {"within 5 Å": 1.42, "beyond": 0.92}, "localised_orbitals": [{"eV": 1.18, "spin": "both", "filling": 0.0, "share_on_the_near_atoms": 0.7, "largest_shares": {"Si134": 0.34, "O153": 0.09, "O184": 0.09, "O174": 0.08}}], "included_correction_for_periodic_images_eV": 0.48, "near_atoms_angstrom": {"O184": [-1.22, 0.48, 1.31], "Si134": [-0.27, -0.56, 1.97], "O188": [2.01, -1.66, -0.39], "O153": [1.15, -0.16, 2.48], "O209": [-1.85, -0.73, -2.02], "O182": [0.47, 0.37, -2.83], "Si113": [-0.46, -0.96, -2.83], "O174": [-0.83, -2.0, 2.14], "O158": [0.26, -2.24, -2.21], "Si129": [-2.09, 1.78, 1.85], "O185": [3.38, 0.43, -0.19], "Si133": [1.79, -2.48, -1.77], "O196": [-1.86, 2.92, 0.78], "Si114": [3.4, -1.12, 0.21], "O203": [2.4, 2.61, 0.81], "Si135": [2.53, -0.86, 3.1], "Si105": [-3.11, -1.75, -2.32], "Ge91": [-0.72, -1.43, -5.35]}}, "change of HSE06's formation energy in a cell of twice the area, eV": 0.09}, {"charge": "+1", "formation_energy_eV": {"HSE06": 8.26, "HISS": 8.62, "r²SCAN": 8.59}, "in_HSE06": {"net_spin_moment_mu_B": 1, "atoms": [{"atom": "Si113", "bonds_angstrom": {"O158": 1.585, "O209": 1.606, "O182": 1.611, "Ge91": 2.643}, "bond_angles_degrees": [100.7, 103.4, 109.7, 112.1, 115.0, 115.0], "iao_charge": 1.61, "iao_charge_in_the_clean_stack": 1.83}, {"atom": "Si134", "bonds_angstrom": {"O184": 1.617, "O174": 1.625, "O153": 1.64}, "bond_angles_degrees": [105.9, 109.5, 111.9], "iao_charge": 1.4, "iao_charge_in_the_clean_stack": 1.85}], "distances_across_the_defect_angstrom": {"Si113–Si134": 4.23}, "new_bonds_angstrom": {"Ge91–Si113": 2.64}, "largest_move_of_a_host_atom_angstrom": {"within 5 Å": 1.32, "beyond": 0.79}, "hirshfeld_spins": {"Si134": 0.67}, "hyperfine_couplings_MHz": [{"atom": "Si134", "isotope": "Si-29", "isotropic": -1220.9, "principal_values": [-1339.8, -1161.7, -1161.2]}, {"atom": "O184", "isotope": "O-17", "isotropic": -102.1, "principal_values": [-119.0, -94.2, -93.0]}, {"atom": "O174", "isotope": "O-17", "isotropic": -99.6, "principal_values": [-113.4, -93.2, -92.1]}, {"atom": "O153", "isotope": "O-17", "isotropic": -65.2, "principal_values": [-89.3, -53.8, -52.6]}], "localised_orbitals": [{"eV": -1.48, "spin": "up", "filling": 1.0, "share_on_the_near_atoms": 0.56, "largest_shares": {"Si134": 0.35, "O153": 0.06}}], "included_correction_for_periodic_images_eV": 0.01, "near_atoms_angstrom": {"Si134": [-0.2, -0.69, 1.47], "O184": [-1.37, 0.42, 1.4], "O153": [1.02, -0.22, 2.47], "O188": [2.13, -1.84, -0.39], "O209": [-1.87, -0.68, -2.04], "O182": [0.47, 0.44, -2.81], "Si113": [-0.45, -0.88, -2.75], "O174": [-0.9, -2.03, 2.06], "O158": [0.27, -2.17, -2.16], "O185": [3.3, 0.4, -0.25], "Si129": [-2.12, 1.74, 1.9], "O196": [-1.84, 2.9, 0.83], "Si133": [1.81, -2.51, -1.79], "O203": [2.37, 2.62, 0.75], "Si114": [3.43, -1.12, 0.23], "Si135": [2.4, -0.82, 3.07], "Si105": [-3.09, -1.75, -2.32], "Ge91": [-0.69, -1.42, -5.32]}}, "change of HSE06's formation energy in a cell of twice the area, eV": 0.09}, {"charge": "0", "formation_energy_eV": {"HSE06": 5.57, "HISS": 6.03, "r²SCAN": 5.74}, "in_HSE06": {"net_spin_moment_mu_B": 0, "atoms": [{"atom": "Si113", "bonds_angstrom": {"O209": 1.626, "O158": 1.633, "O182": 1.649, "Si134": 2.46}, "bond_angles_degrees": [101.8, 103.1, 103.6, 108.2, 111.4, 126.7], "iao_charge": 1.37, "iao_charge_in_the_clean_stack": 1.83}, {"atom": "Si134", "bonds_angstrom": {"O184": 1.612, "O174": 1.637, "O153": 1.64, "Si113": 2.46}, "bond_angles_degrees": [98.4, 104.5, 106.2, 109.9, 110.7, 125.8], "iao_charge": 1.42, "iao_charge_in_the_clean_stack": 1.85}], "distances_across_the_defect_angstrom": {"Si113–Si134": 2.46}, "new_bonds_angstrom": {"Si113–Si134": 2.46}, "largest_move_of_a_host_atom_angstrom": {"within 5 Å": 0.89, "beyond": 0.57}, "included_correction_for_periodic_images_eV": 0.0, "near_atoms_angstrom": {"Si134": [-0.21, -0.45, 1.16], "Si113": [-0.31, -0.63, -1.29], "O184": [-1.19, 0.81, 1.34], "O153": [1.15, -0.24, 2.05], "O182": [0.37, 0.4, -2.38], "O209": [-1.91, -0.66, -1.56], "O174": [-0.97, -1.72, 1.86], "O158": [0.19, -2.1, -1.81], "O188": [2.27, -2.07, -0.33], "O185": [3.25, 0.31, -0.26], "Si129": [-2.2, 1.89, 1.95], "O203": [2.36, 2.55, 0.74], "Si133": [1.71, -2.6, -1.74], "Si114": [3.51, -1.22, 0.2], "Si135": [2.4, -0.83, 2.9], "O196": [-2.15, 3.18, 1.01], "Si105": [-2.95, -1.72, -2.23]}}, "change of HSE06's formation energy in a cell of twice the area, eV": -0.05}], "to_add_to_HSE06's_formation_energies_eV": {"with O from amorphous SiO₂ that is in equilibrium with the element Si": -4.29}, "agreement_of_the_functionals": {"formation_energies_of_one_sign": "3 of 3"}, "run_times": ["r²SCAN relaxation in our DFT code (212 atoms): 49 s on 16 vCPUs (AMD EPYC).", "search of the defect's forms with the learned potential PET-MAD, 2 runs (211 atoms): 257 to 327 s each on 16 vCPUs (AMD EPYC, Intel Xeon).", "r²SCAN single point with a search for lower states in our DFT code (212 atoms): 142 s on 16 vCPUs (AMD EPYC).", "r²SCAN rough single points on the proposed forms in our DFT code, 4 runs (211 atoms): 59 to 116 s each on 16 vCPUs (AMD EPYC, AMD EPYC 9755, Intel Xeon 6975P-C).", "r²SCAN relaxation in our DFT code, 13 runs (211 to 212 atoms): 13 to 27 s each on one H100.", "relaxations with a learned potential, and not DFT, 6 runs (211 atoms): 3 to 18 s each on one shared H100.", "r²SCAN single point with a search for lower states in our DFT code, 3 runs (211 atoms): 11 to 13 s each on one H100.", "HSE06 relaxation in our DFT code (212 atoms): 384 s on 16 vCPUs (AMD EPYC).", "HSE06 single point with a search for lower states in our DFT code, 4 runs (211 to 212 atoms): 34 to 37 s each on one H100.", "HSE06 relaxation in our DFT code, 6 runs (211 to 423 atoms): 16 to 104 s each on one H100.", "HISS single point with a search for lower states in our DFT code, 3 runs (211 atoms): 47 to 48 s each on one H100.", "HISS single point with a search for lower states in our DFT code (212 atoms): 56 s on one H200.", "TASK single point with a search for lower states in our DFT code, 3 runs (211 atoms): 12 to 16 s each on one H100.", "TASK single point with a search for lower states in our DFT code (212 atoms): 108 s on 16 vCPUs (AMD EPYC).", "HSE06 relaxation in our DFT code (424 atoms): 531 s on 60 vCPUs (AMD EPYC)."]}